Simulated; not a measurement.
{"formula": "MnV3(PO4)4", "space_group": "Pm", "property": "surface energy and work function", "of": {"face": "(0 1 1)", "terminations": ["O, with O at 0.10 Å, P at 0.75 Å, 2 O at 0.89 Å and Mn at 1.39 Å beneath it as cut", "O, with O at 0.10 Å, P at 0.74 Å, 2 O at 0.90 Å and V at 1.37 Å beneath it as cut"]}, "method": {"name": "r²SCAN on a slab", "program": "dft", "known_error": "In our r²SCAN tests on four faces of Fe and Ni, work functions were 0.25 to 1.0 eV too low, and Fe's mean surface energy matched measurement; other magnets' are untested."}, "notes": ["The slab was started in the crystal's magnetic order, and no other was tried at the face.", "The surface stress is rough: in our test on one face of a metal, it went from 0.8 to 1.9 N/m with the mesh and the thickness.", "The moments are sizes, for each element's outermost atoms, however deep those lie. Each is within a sphere whose radius is about 0.4 of its atom's shortest bond, so a change in that bond at the face changes the value by that alone.", "The cut isn't flat, but goes round some atoms.", "The cut breaks 7.2 V–O (1.94 to 2.09 Å) and 3.6 Mn–O (1.94 to 2.09 Å) bonds per nm², for the two new faces together.", "The slab's two sides differ, so its energy and stress are their means, and any pair of numbers is in the order of the terminations.", "In r²SCAN+U (U = 1.7 eV on Mn and 1 eV on V) the crystal has a gap of 0.14 eV. Here it's relaxed and cut without the U, which our slabs keep only for closed shells, or for magnets with a clear gap. The slab's d or f electrons may still have settled in other orbitals than the crystal's, which isn't checked directly.", "The slab's atoms weren't shaken in DFT, so any distortion that orders the orbitals at the face may have been missed. In our tests with a U on six faces whose ions have a choice of orbitals, shaking lowered two surface energies, by 12 and 23%.", "The slab is bare and stoichiometric. A learned potential (PET-OMat) chose its cut and starting positions, from which r²SCAN relaxed it, with its middle held. A reconstruction may have been missed, and no other thickness was tried.", "The remaining notes are on the crystal's structure and ground state.", "Without a U, r²SCAN can turn an insulating oxide or halide with moments into a metal.", "r²SCAN can give a metal moments that are too large, or that the real one lacks, and can choose the wrong order."], "caution": "The crystal's structure or ground state is in some doubt; see the notes after the results.", "structure": {"cell": {"a": 4.821, "b": 5.794, "c": 9.888, "beta": 90.9}, "sites": [["Mn", "1a", 0.0249, 0, -0.0012], ["V", "1a", 0.4399, 0, 0.5079], ["V", "1b", 0.5213, 0.5, 0.0548], ["V", "1b", 0.9412, 0.5, 0.5446], ["P", "1a", 0.5484, 0, 0.1844], ["P", "1a", 0.8752, 0, 0.6808], ["P", "1b", 0.0803, 0.5, 0.8729], ["P", "1b", 0.3662, 0.5, 0.3705], ["O", "1a", 0.1826, 0, 0.6529], ["O", "1a", 0.2374, 0, 0.1648], ["O", "1a", 0.619, 0, 0.3344], ["O", "1a", 0.816, 0, 0.8295], ["O", "1b", 0.1203, 0.5, 0.7209], ["O", "1b", 0.2984, 0.5, 0.2211], ["O", "1b", 0.6758, 0.5, 0.3982], ["O", "1b", 0.774, 0.5, 0.9022], ["O", "2c", 0.24, 0.2983, 0.945], ["O", "2c", 0.2208, 0.2948, 0.446], ["O", "2c", 0.689, 0.2095, 0.1111], ["O", "2c", 0.7248, 0.2053, 0.6054]], "relaxed_in": "r²SCAN", "starting_structure": "a calculated one from the Materials Project", "slab": {"atoms": 72, "thickness_A": 15.0, "surface_cell": {"a": 4.82, "b": 11.46, "gamma": 89.2}}}, "values": {"mean_surface_energy_J_per_m2": 0.91, "work_function_eV": [6.45, 6.15], "mean_tensile_surface_stress_averaged_over_directions_N_per_m": -1.2, "outer_atoms_move_out_from_slab_middle_A": [{"O": 0.14}, {"O": 0.02}], "moment_within_spheres_of_topmost_atoms_μB": [{"Mn": 3.81, "V": 0.89}, {"Mn": 3.89, "V": 1.42}], "their_moment_within_spheres_in_the_crystal_μB": [{"Mn": 3.68, "V": 1.47}, {"Mn": 3.68, "V": 1.33}]}, "ground_state": {"method": "r²SCAN", "program": "dft", "energy_above_hull_meV_per_atom": 36, "magnetic_order": "ferromagnetic", "kind_of_order_is_decided_in_this_method": false}, "notes_on_the_results": {"notes": ["The remaining notes are on the crystal's structure and ground state.", "The magnetic order is undecided, since the lowest states are too close to rank with confidence.", "The ground state's Fermi level lies about 0.2 eV below a gap of about 0.3 eV, with 1 hole between them for every 24 atoms."]}, "run_times": {"this_property": ["The learned potential PET-OMat, first guess at the structure, which DFT may not use (24 atoms): 16 s on 4 vCPUs (AMD EPYC).", "The learned potential PET-OMat, screening and relaxations of candidate slabs, 3 runs (at most 96 atoms): from 2.6 min (1 face) to 10 min (13 faces) on 16 vCPUs (AMD EPYC), summing to 17 min.", "r²SCAN relaxation in a fixed cell, 3 runs (spin-polarised, cell with vacuum): from 4.2 min (48 atoms, 56 k-points, 7 steps) to 11 min (72 atoms, 32 k-points, 6 steps) on 16 vCPUs (Intel Xeon), summing to 23 min.", "r²SCAN single point, 6 runs (spin-polarised): from 2.6 min (24 atoms, 780 k-points) to 15 min (72 atoms, 60 k-points, cell with vacuum) on 16 vCPUs, summing to 38 min.", "Together these used 21 vCPU-hours.", "These runs were for 3 cuts of its faces together."]}}